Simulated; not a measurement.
{"film": "amorphous InGaZnO₄", "defect": "one H in an oxygen vacancy", "method": "Plane-wave PAW DFT in VASP 6.6.1, with the potentials In_d, Ga_d_GW, Zn, O and H, at 450 eV, in a periodic amorphous cell of about 72 metal atoms, made self-consistent at the one k-point (¼, ¼, ¼). Each run begins with a rough one in PBEsol, which in a charged cell gives a BRMIX warning, as it starts from neutral atoms. Every run is a single point at a structure that r²SCAN relaxed in our DFT code, in a cell that a learned potential had quenched. A defect's structure is a minimum from a search about one site. It needn't be the lowest there, nor its charge the stable one. The cell has one defect for about 100 O, and a uniform background cancels any charge. Its O are matched to the perfect film's by the least movement, which also names any vacant site, and a distance from the defect is from the nearest of that site and its H. r²SCAN and LAK are meta-GGAs, and HSE06 is a screened hybrid. A shift is a core electron's binding energy, as XPS sees it, less its element's mean in the perfect cell. An initial-state shift has no hole, and is that of the depth of r²SCAN's 1s level, for the metals too. A shift with the hole comes from the cost in total energy of taking an electron from one atom's O 1s, In 3d, Ga 2p or Zn 2p shell and out of the cell, while the valence electrons relax, without spin, and the atoms and the other core electrons are held. That cost less the 1s level's depth is set against its mean over eight O, or two atoms of that metal, drawn at random from the perfect cell, and the difference is added to the initial-state shift. A defect's cell is aligned with the perfect one on the levels of the half of the atoms that lie furthest from the defect. The atoms described are any hydroxyl's O, the nearest metal to any H on metal and, where electrons are trapped, the nearby metal or pair of metals whose spheres gain most s electrons in r²SCAN. Beside an H, those must also match the metals that hold the electrons in our DFT code. If that leaves no O or no metal, the most changed one is added, which is that within 4 Å whose 1s level the defect moves most, up or down. In, Ga and Zn count as bonded to O within 2.65, 2.35 and 2.5 Å, and to H within 2.45, 2.2 and 2.25, and H to O within 1.3.", "film's_making": "The film is modelled by 8 cubic, periodic and stoichiometric cells of 168 atoms, with no surface and no hydrogen of their own. A learned potential cooled each from a melt, at 10 K/ps from 1,900 to 700 K, at no pressure. r²SCAN relaxed the cells to zero pressure, though a cube keeps a shear stress of about 1 GPa, and aged them: it put a vacancy (neutral, and +2) or a proton at each O, or a hydride beside each metal atom, relaxed, undid that and relaxed again, and kept any form that was over 0.04 eV lower with no O–O or metal–metal bond. A wider search can still find lower ones. A sputtered or ALD film isn't made so, and its structure may differ.", "known_errors": "An initial-state shift can have the wrong sign beside a defect: in our first 450 or so defects, r²SCAN's hole added 0.4 to 1.0 eV at a hydroxyl, and took 0.3 to 1.0 eV from a metal with trapped electrons, 0.2 ± 0.1 from a hydride's metal and 0.1 ± 0.2 from an O beside a vacancy. Beside a charged defect that was alone, with no free carriers, the shifts would be roughly 0.2 eV higher for each positive charge and lower for each negative one, which can be 100% of them, and that isn't added. The few drawn atoms leave the zero of the shifts with a hole unsure by about 0.04 eV, or 8% of a shift of 0.5 eV. In five defects' cells, a cutoff of 600 eV or four k-points moved r²SCAN's shifts by at most 0.01 eV, or 2% of their mean size. Between gases, such shifts were within about 5% of those of PySCF with all electrons, though each metal had only two or three gases. No larger cell was tried, and no second code has repeated a film.", "lab_check": "Against hydroxyls' measured O 1s shifts in eight crystalline hydroxides and oxyhydroxides, r²SCAN's were 14% (0.16 eV) off on average, mostly too small, which passes our bar of 25%. LAK's and HSE06's were 12% off. In amorphous InGaZnO₄, ZnGa₂O₄ and ZnAl₂O₄, seven separations of O 1s from a metal's line, less the same in that metal's own oxide, were 92% (0.23 eV) off in r²SCAN, which misses that bar, though the sources themselves scatter by 0.1 to 0.3 eV. The shifts of metal–metal bonds in GaSe and InSe had the right sign and were 33% too small, but are too few for a test. No shift at a vacancy or a hydride was checked.", "series": "XPS shifts: single H atoms in oxygen vacancies in amorphous InGaZnO₄", "cell": {"name": "cell 3, site 151", "atoms_with_no_defect": "In24 Ga24 Zn24 O96", "side_Å": 12.92, "film's_density_g/cm³": 5.84}, "charge": "−1", "hydrogen_is": "H on metal", "metals_about_the_vacant_site_in_the_perfect_film": "In3Zn", "atoms_within_4_Å_of_the_defect_or_described_below,_by_their_numbers_in_this_cell,_xyz_in_Å": "the vacant site: -1.20 1.32 -0.09; H 167: 0.00 0.00 0.00; Zn 48: -2.39 1.21 1.00; In 1: -0.27 -0.29 -1.67; In 9: -2.26 2.23 -1.34; O 136: 1.38 -0.24 1.77; In 8: 0.66 1.71 1.45; O 86: -1.13 0.87 2.50; O 116: 1.37 2.37 -0.46; O 101: -1.47 -2.01 -1.35; O 162: -1.46 0.80 -2.90; O 80: -3.40 -0.48 0.75; O 148: -0.76 3.42 -2.23; Zn 56: 2.76 -1.09 0.66; In 20: -0.18 -1.10 2.88; O 123: 1.54 0.00 -2.70; O 90: -1.40 -2.22 1.66; O 96: -3.02 3.16 1.77; Ga 45: -2.50 -1.98 0.22; O 161: 2.24 -2.27 -0.95; O 112: 0.05 3.78 1.85; Ga 27: 0.86 3.80 -1.48; O 124: -3.37 4.19 -1.21; Ga 38: -1.64 4.41 2.02; Zn 49: 3.23 2.07 -0.39; O 150: 3.83 0.52 0.52; O 131: -4.22 2.14 -2.54", "about_this_form": ["Its H is bonded as at charge +1, and metals nearby trap the two further electrons. Except in Ga-rich films with no In, such forms nearly always lie over their site's form at +1 in HSE06, even with the Fermi level at the conduction edge."], "atoms": [{"line": "O 1s of atom 136", "is": "the most changed O within 4 Å", "neighbours_(and_how_many_O_each_metal_has)": "Zn at 1.95 Å (5 O), In at 2.10 Å (6 O), In at 2.10 Å (5 O); H at 2.25 Å", "from_the_defect_Å": 2.25, "in_the_perfect_film": "Zn at 2.02 Å (5 O), In at 2.17 Å (6 O), In at 2.27 Å (5 O), In at 2.30 Å (6 O)", "moved_from_there_Å": 1.17, "initial-state_shift_in_r²SCAN_eV": -0.66, "of_which_the_change_from_the_perfect_film_eV": -0.79, "shift_with_the_hole_eV": {"r²SCAN": -0.93, "LAK": -0.99, "HSE06": -0.95}}, {"line": "In 3d of atom 1", "is": "the nearest metal to an H on metal", "neighbours": "O at 2.04, 2.11 and 2.12 Å; H at 1.71 Å; nearest metal In at 3.23 Å", "from_the_defect_Å": 1.71, "in_the_perfect_film": "O at 2.10, 2.14, 2.16, 2.20 and 2.27 Å; nearest metal In at 3.22 Å", "moved_from_there_Å": 0.41, "initial-state_shift_in_r²SCAN_eV": 0.32, "of_which_the_change_from_the_perfect_film_eV": -0.11, "shift_with_the_hole_eV": {"r²SCAN": 0.11, "LAK": 0.11, "HSE06": 0.12}}, {"line": "In 3d of atom 9", "is": "a metal with a share of the trapped electrons", "neighbours": "O at 2.11, 2.26, 2.26 and 2.30 Å; nearest metal Zn at 2.55 Å", "from_the_defect_Å": 1.87, "in_the_perfect_film": "O at 2.05, 2.06, 2.11, 2.19 and 2.19 Å; nearest metal Ga at 2.84 Å", "moved_from_there_Å": 0.36, "s_electrons_gained_in_r²SCAN": 0.18, "initial-state_shift_in_r²SCAN_eV": -0.01, "of_which_the_change_from_the_perfect_film_eV": -0.15, "shift_with_the_hole_eV": {"r²SCAN": -0.47, "LAK": -0.46, "HSE06": -0.53}}, {"line": "Zn 2p of atom 48", "is": "a metal with a share of the trapped electrons", "neighbours": "O at 1.99, 1.99 and 2.19 Å; nearest metal In at 2.55 Å", "from_the_defect_Å": 1.61, "in_the_perfect_film": "O at 1.92, 1.97, 1.97 and 2.07 Å; nearest metal In at 3.05 Å", "moved_from_there_Å": 0.4, "s_electrons_gained_in_r²SCAN": 0.08, "initial-state_shift_in_r²SCAN_eV": 0.85, "of_which_the_change_from_the_perfect_film_eV": 0.39, "shift_with_the_hole_eV": {"r²SCAN": 0.33, "LAK": 0.32, "HSE06": 0.3}}], "other_atoms_within_4_Å": {"columns": "the atom (and its neighbours), its distance from the defect in Å, its initial-state shift in r²SCAN, and the change in that from the perfect film, in eV", "rows": ["In 8 (5 O and 1 H, was 6 O) 2.33 0.01 0.16", "O 86 (In2Zn2) 2.63 0.44 0.14", "O 116 (InGaZn) 2.77 0.02 0.10", "O 101 (In2Ga) 2.83 -0.04 0.07", "O 162 (In2Ga) 2.87 -0.35 0.03", "O 80 (GaZn2) 2.96 0.17 -0.20", "O 148 (In2Ga) 3.03 -0.51 -0.12", "Zn 56 (5 O) 3.03 -0.20 -0.08", "In 20 (6 O) 3.09 -0.07 -0.12", "O 123 (InGa2) 3.11 0.45 -0.01", "O 90 (InGa2) 3.11 0.00 0.12", "O 96 (GaZn3) 3.19 0.63 -0.37", "Ga 45 (4 O) 3.19 0.00 0.06", "O 161 (InGaZn2) 3.32 0.79 0.12", "O 112 (InGa2) 3.37 0.02 -0.15", "Ga 27 (4 O) 3.52 -0.45 -0.03", "O 124 (InGa2) 3.76 -0.31 -0.36", "Ga 38 (4 O) 3.77 0.17 -0.21", "Zn 49 (3 O) 3.86 0.19 -0.02", "O 150 (GaZn2) 3.90 -0.41 -0.13", "O 131 (In2Ga2) 3.97 0.32 -0.28"]}, "initial-state_shifts_in_r²SCAN_of_the_cell's_95_O": {"mean_change_from_the_perfect_film_of_the_15_within_4_Å_eV": -0.12, "greatest_eV": {"here": 0.79, "at_the_same_sites_in_the_perfect_film": 1.0}, "number_over_+0.8_eV": {"here": 0, "at_the_same_sites_in_the_perfect_film": 2}}, "rough_addition_to_the_shifts_beside_the_defect_if_it_were_alone,_with_no_background_or_free_carriers,_as_a_point_charge_in_the_film's_calculated_static_permittivity_eV": -0.2, "mean_seconds_for_one_hole_on_16_vCPUs,_with_the_last_two_starting_from_r²SCAN's_orbitals": {"the start in PBEsol": 229, "r²SCAN": 436, "LAK": 513, "HSE06": 2612}, "run_times": ["r²SCAN ground state, with core levels and field gradients, in VASP, 2 runs (168 atoms): 440 to 940 s each on 16 vCPUs (AMD EPYC).", "single points with a core hole in r²SCAN, then LAK, then HSE06, in VASP, 4 runs (168 atoms): 2,727 to 4,518 s each on 16 vCPUs (AMD EPYC, Intel Xeon).", "LAK ground state, with core levels and field gradients, in VASP (168 atoms): 1,076 s on 16 vCPUs (Intel Xeon).", "HSE06 ground state, with core levels and field gradients, in VASP (168 atoms): 3,388 s on 16 vCPUs (Intel Xeon)."]}